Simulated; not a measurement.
{"formula": "SrAgAs", "space_group": "P6_3/mmc", "property": "lattice thermal conductivity", "of": {"temperature_K": 600}, "method": {"name": "the phonons' Boltzmann equation with three-phonon, four-phonon and isotope scattering, and wave-like tunnelling between branches, on forces from r²SCAN", "program": "The DFT code, phono3py 4.13 and FourPhonon 1.3, with our own scripts for the force constants", "known_error": "In our tests near 300 K, some in PBEsol, crystals that were too anharmonic for this method or had imaginary modes came out at 0.3 to 4 times the measured value."}, "notes": ["Wavevectors q are in the reciprocal axes of the conventional cell."], "caution": "Some of these results are doubtful; see the notes after them.", "structure": {"cell": {"a": 4.537, "c": 8.379}, "sites": [["Sr", "2a", 0, 0, 0], ["Ag", "2c", "1/3", "2/3", 0.25], ["As", "2d", "1/3", "2/3", 0.75]], "relaxed_in": "r²SCAN", "starting_structure": "a measured one from the Crystallography Open Database"}, "values": {"conductivity_W_per_m_K": null}, "ground_state": {"method": "r²SCAN", "program": "dft", "energy_above_hull_meV_per_atom": 0, "magnetic_order": "none"}, "notes_on_the_results": {"notes": ["The conductivity isn't settled, since in displacements as large as thermal motion's at 600 K the cubic forces are 30.8% of the harmonic ones, and we trust force constants of the lattice at rest only up to 30%. Its phonons' widths are on average 4.9% of their frequencies. The fitted force constants give no imaginary phonon.", "The solution itself came to 1.16 W/(m K), as a mean over directions. That and the figures below may be far off, and count as no values. In our tests, crystals that were too anharmonic mostly came out at 0.4 to 0.9 times their measured conductivities, but CuI at 4 times. The force constants were fitted to the forces in 92 randomly displaced supercells, without the long-range forces of Born charges, for which the crystal's gap in r²SCAN is too narrow.", "By direction, the solution came to 1.26 W/(m K) in the plane of a and b, and 0.96 along c.", "The heat capacity is 1.65 MJ/(m³ K). In displacements as large as classical thermal motion's, the cubic forces are 31% of the harmonic ones. The strongest bonds set that figure, which says little of a loosely held atom. Over all the modes, most of which carry little heat, the phonons' widths are on average 4.9% of their frequencies. Four-phonon collisions make 22% of the scattering of those that carry the heat.", "Half of the heat is carried by phonons below 51 cm⁻¹, and nine tenths below 99, in a spectrum that reaches 208. Half is carried by free paths of over 7.4 nm, in modes that hold 1.6% of the heat capacity. Half is carried by phonons that are faster than 2.0 km/s, and half by those that live longer than 4.2 ps. These medians follow whichever modes still carry the heat, so more scattering can raise them.", "By frequency, in steps of 20 cm⁻¹ from zero, the shares of the heat are 12, 25, 27, 18, 8, 4 and 3%, with 3% above 140. By branch, counted from the lowest at each wavevector, the first 6 carry 18, 19, 30, 5, 7 and 5%, and the other 12 together 17%.", "These are the 8 modes with the largest shares of the heat on this mesh of 2,025 wavevectors, each with its number of equivalent wavevectors, its frequency, speed and lifetime, and their joint share: branch 3 at q = (1/15, 0, 0), ×6, 26 cm⁻¹, 4.5 km/s, 15 ps, 4.8%; branch 3 at q = (1/15, 0, 1/9), ×12, 29 cm⁻¹, 4.2 km/s, 9.2 ps, 3.9%; branch 3 at q = (0, 0, 1/9), ×2, 15 cm⁻¹, 3.4 km/s, 67 ps, 3.0%; branch 1 at q = (1/15, 0, 1/9), ×12, 16 cm⁻¹, 2.2 km/s, 25 ps, 2.9%; branch 2 at q = (1/15, 0, 0), ×6, 14 cm⁻¹, 2.4 km/s, 26 ps, 2.3%; branch 3 at q = (1/15, 1/15, 1/9), ×12, 46 cm⁻¹, 4.0 km/s, 5.9 ps, 1.8%; branch 3 at q = (2/15, 0, 1/9), ×12, 52 cm⁻¹, 4.0 km/s, 5.8 ps, 1.7%; branch 2 at q = (1/15, 0, 1/9), ×12, 17 cm⁻¹, 2.3 km/s, 13 ps, 1.7%. The modes nearest Γ also stand for the longer waves that the mesh misses, so their shares, and those of the lowest frequencies, depend on the mesh. The four-phonon rates are sampled at random, so the lifetime and share of a mode that is scattered mostly that way can be far off.", "It would be 30% higher without four-phonon scattering, the same with one isotope of each element, and the same by relaxation times. Tunnelling between modes gives 9% of it, or 0.11 W/(m K), which is left out of the shares of the heat above. Our own correction for the longest sound waves, which phono3py's mesh samples poorly, gives 8% of the conductivity. In grains of 100 nm, whose walls scatter every phonon, it is 0.99 W/(m K), or 85% as much. Of the heat in those grains, tunnelling aside, half is carried below 54 cm⁻¹ and nine tenths below 103, and the lowest three branches carry 62%. With the bulk crystal's tunnelling, the conductivity within such a grain is 1.09 W/(m K) along a, 1.09 along b and 0.79 along c. Tunnelling isn't calculated again for the mean values without four-phonon scattering, with one isotope of each element and in grains, but is held at 0.11 W/(m K).", "By the fitted force constants, the lowest optical mode at Γ is 60 cm⁻¹, moving the atoms mostly along c, with 61% of its kinetic energy on As and 38% on Ag; and the lowest mode of the waves that double the cell, at A, is 41 cm⁻¹, moving the atoms mostly perpendicular to c, with 45% of its kinetic energy on Ag, 28% on Sr and 27% on As.", "At 600 K its phonons are strongly damped. Heat then also shifts their frequencies, which is left out, and can change the value by a third or more.", "A separate calculation of its harmonic spectrum, by frozen waves, found no imaginary mode at its own wavevectors.", "The remaining notes are on the crystal's structure and ground state.", "Learned potentials relaxed some other structures of this formula and put them higher, and DFT didn't calculate them, so one may still be lower.", "In r²SCAN, a gap as narrow as this crystal's is often half the real one, or less."]}, "run_times": {"this_property": ["Drawing of randomly displaced supercells: 1 s on 4 vCPUs (AMD EPYC).", "r²SCAN single point, 94 runs: from 15 s (18 atoms, 54 k-points) to 71 s (30 atoms, 64 k-points) on 16 vCPUs, summing to 46 min.", "r²SCAN single point, 2 runs (18 atoms, 36 k-points): 41 to 42 s each on 4 vCPUs (AMD EPYC).", "phono3py and FourPhonon, phonon Boltzmann transport with three-phonon scattering and randomly sampled four-phonon processes, after a fit of force constants to given forces (6 atoms, 2,025 three-phonon q-points): 2.5 min on 16 vCPUs (AMD EPYC).", "Together these used 13 vCPU-hours."]}}